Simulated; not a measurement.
{"formula": "Ag2InBSe4", "space_group": "I-4", "property": "phonon spectrum", "method": {"name": "harmonic phonons by finite displacements in r²SCAN", "program": "The DFT code for the forces and phonopy 4.13 for the dynamical matrices, with our own scripts for the force constants, their interpolation and the sums", "known_error": "In our tests of r²SCAN on insulators without moments, the highest optical frequency at Γ, without any longitudinal shift, was typically 1.3% from the measured one (91 crystals) and the entropy at 298 K 1.2% (62), with nine in ten within about 6 and 4%, but one soft polar mode was 30% too low. Those tests had phonopy's usual interpolation, and not this one, which hasn't been tested against measurement. It's least sure for the softest sound waves, which it can make too stiff or too soft, and so for the displacements, above all in layers, chains or molecules."}, "notes": ["The force constants are from frozen waves at 4 distinct wavevectors, on a superlattice that is at least 11 Å across.", "The LO–TO splitting is from Born charges and ε∞ found by perturbation theory with r²SCAN.", "The optical frequencies at Γ are without the shift of the longitudinal modes.", "The sums over the modes are given whether or not the crystal survives to each temperature, and leave out anharmonicity and thermal expansion.", "An instability between the calculated wavevectors could be missed, as could a weak one to a uniform strain.", "The Debye temperature is that of a Debye spectrum with the same mean frequency, and can lie far from the usual one, which rests on the sound waves.", "Wavevectors q are in the reciprocal axes of the conventional cell.", "The remaining notes are on the crystal's structure and ground state.", "r²SCAN puts Cu's and Ag's filled d levels too high, so such a compound's gap is typically 0.6 to 1.1 eV too narrow, and can close."], "values": {"has_imaginary_modes": false, "highest_frequency_cm-1": 559, "optical_frequencies_at_gamma_cm-1": [19, 19, 57, 61, 84, 84, 125, 125, 148, 158, 166, 166, 172, 185, 219, 219, 224, 229, 511, 530, 530], "highest_longitudinal_frequency_at_gamma_cm-1": 543, "frequencies_at_zone_boundary_cm-1": {"q = (0, 0, 1)": [24, 24, 44, 44, 45, 49, 78, 78, 101, 128, 131, 131, 161, 161, 165, 171, 198, 201, 220, 220, 242, 521, 546, 546], "q = (1/2, 0, 1/2)": [26, 33, 41, 48, 54, 68, 74, 80, 99, 100, 120, 144, 156, 163, 168, 183, 186, 210, 220, 223, 238, 508, 543, 546], "q = (1/2, 1/2, 0)": [34, 34, 38, 42, 48, 52, 67, 84, 100, 126, 132, 148, 151, 157, 161, 183, 193, 204, 215, 223, 241, 527, 534, 559]}, "dispersion_cm-1": {"(ζ, 0, 0)": {"ζ = 0": [0, 0, 0, 19, 19, 57, 61, 84, 85, 125, 136, 148, 158, 166, 170, 172, 185, 219, 224, 224, 229, 511, 530, 544], "ζ = 1/4*": [21, 23, 28, 34, 48, 61, 63, 80, 85, 115, 129, 150, 159, 162, 168, 178, 187, 216, 221, 224, 234, 510, 535, 544], "ζ = 1/2*": [31, 36, 40, 46, 57, 65, 74, 82, 90, 102, 120, 147, 156, 163, 168, 183, 187, 209, 220, 223, 238, 510, 543, 545], "ζ = 3/4*": [30, 35, 42, 43, 51, 53, 77, 79, 100, 113, 127, 140, 158, 163, 165, 177, 194, 203, 220, 222, 240, 516, 545, 546], "ζ = 1": [24, 24, 44, 44, 45, 49, 78, 78, 101, 128, 131, 131, 161, 161, 165, 171, 198, 201, 220, 220, 242, 521, 546, 546]}, "(ζ, ζ, 0)": {"ζ = 0": [0, 0, 0, 19, 19, 57, 61, 84, 85, 125, 136, 148, 158, 166, 170, 172, 185, 219, 224, 224, 229, 511, 530, 544], "ζ = 1/8*": [15, 17, 25, 27, 38, 59, 61, 81, 86, 125, 127, 150, 158, 165, 167, 176, 187, 217, 222, 224, 233, 511, 533, 543], "ζ = 1/4*": [23, 30, 35, 37, 59, 61, 72, 72, 88, 110, 130, 152, 156, 159, 166, 181, 188, 213, 220, 222, 237, 513, 538, 546], "ζ = 3/8*": [31, 35, 38, 40, 53, 57, 67, 82, 95, 118, 132, 151, 154, 155, 163, 185, 189, 208, 216, 222, 240, 522, 536, 555], "ζ = 1/2": [34, 34, 38, 42, 48, 52, 67, 84, 100, 126, 132, 148, 151, 157, 161, 183, 193, 204, 215, 223, 241, 527, 534, 559]}, "(0, 0, ζ)": {"ζ = 0": [0, 0, 0, 19, 19, 57, 61, 84, 84, 125, 125, 158, 160, 166, 166, 172, 187, 219, 219, 228, 229, 521, 530, 530], "ζ = 1/4*": [10, 10, 23, 23, 27, 58, 60, 83, 83, 126, 126, 155, 160, 166, 166, 176, 184, 219, 219, 222, 234, 520, 532, 532], "ζ = 1/2*": [17, 17, 33, 33, 45, 54, 68, 81, 81, 128, 128, 147, 162, 164, 164, 178, 184, 215, 219, 219, 238, 520, 538, 538], "ζ = 3/4*": [22, 22, 41, 41, 47, 49, 79, 79, 88, 130, 130, 136, 162, 162, 164, 173, 191, 208, 220, 220, 241, 520, 544, 544], "ζ = 1": [24, 24, 44, 44, 45, 49, 78, 78, 101, 128, 131, 131, 161, 161, 165, 171, 198, 201, 220, 220, 242, 521, 546, 546]}}, "density_of_states": {"bin_width_cm-1": 40, "percent_of_modes": [13, 19, 9, 14, 16, 16, 1, 0, 0, 0, 0, 0, 4, 9]}, "mean_frequency_cm-1": 176, "mean_frequency_by_element_cm-1": {"Ag": 71, "In": 121, "B": 511, "Se": 159}, "debye_temperature_of_the_mean_frequency_K": 338, "widest_gap_cm-1": 266, "branch_groups": [{"branches": 21, "range_cm-1": [0, 242], "kinetic_energy_percent": {"Se": 56, "Ag": 29, "In": 14}}, {"branches": 3, "range_cm-1": [508, 559], "kinetic_energy_percent": {"B": 94}}], "zero_point_energy_meV_per_atom": 32.7, "vibrational_free_energy_meV_per_atom": {"50 K": 31, "100 K": 25, "200 K": 0, "298 K": -35, "600 K": -184, "1000 K": -442}, "vibrational_entropy_J_per_K_mol_atoms": {"50 K": 7.6, "100 K": 16.7, "200 K": 29.8, "298 K": 38.6, "600 K": 55.2, "1000 K": 67.8}, "isochoric_heat_capacity_J_per_K_mol_atoms": {"50 K": 9.9, "100 K": 16.4, "200 K": 21.1, "298 K": 22.8, "600 K": 24.3, "1000 K": 24.7}, "isochoric_specific_heat_at_298_K_J_per_g_K": 0.278, "mean_on_site_force_constant_N_per_m": {"Ag": 45, "In": 133, "B": 172, "Se": 144}, "rms_displacement_along_one_axis_at_298_K_Å": {"Ag": 0.183, "In": 0.12, "B": 0.106, "Se": 0.121}, "rms_displacement_along_one_axis_at_0_K_Å": {"Ag": 0.056, "In": 0.042, "B": 0.061, "Se": 0.044}, "rms_displacement_by_axis_at_298_K_Å": {"Ag": {"c": 0.176, "perpendicular to c": 0.186}, "In": {"c": 0.115, "perpendicular to c": 0.122}, "B": {"c": 0.106, "perpendicular to c": 0.106}, "Se": {"c": 0.133, "perpendicular to c": 0.115}}}, "structure": {"cell": {"a": 5.929, "c": 10.691}, "sites": [["Ag", "2a", 0, 0, 0], ["Ag", "2c", 0, 0.5, 0.25], ["In", "2b", 0, 0, 0.5], ["B", "2d", 0, 0.5, 0.75], ["Se", "8g", 0.2073, 0.2938, 0.8573]], "relaxed_in": "r²SCAN", "starting_structure": "a calculated one, made by putting other elements into a structure from the Materials Project or the Crystallography Open Database and relaxing it with the learned potential PET-OMat"}, "ground_state": {"method": "r²SCAN", "program": "dft", "energy_above_hull_meV_per_atom": 32, "magnetic_order": "none"}, "notes_on_the_results": {"notes": ["For the interpolation, each force constant, apart from the dipoles' part, which is summed by Ewald's method, is shared among its pair's periodic images, with weights that fall as the seventh power of their distance, and the shares are then adjusted to meet Born and Huang's conditions of rotational invariance and zero stress. That leaves the modes at the superlattice's own wavevectors as they were calculated.", "The zone's boundary is listed only where a wave doubles the cell. The softest mode there has 68% of its kinetic energy on Ag and 31% on Se, and moves the atoms mostly perpendicular to c. Ag moves furthest.", "The dispersion's lines are in the reciprocal axes of the conventional cell, and run from Γ up to the wave that doubles the primitive cell. A point with * is interpolated, which is least sure for the lowest branches, and can make a real mode imaginary, or an imaginary one real. At ζ = 0 the longitudinal modes have their shift for that direction."]}, "run_times": {"this_property": ["r²SCAN single point (8 atoms, 288 k-points): 22 s on 4 vCPUs (AMD EPYC).", "r²SCAN single point, 58 runs: from 14 s (8 atoms, 288 k-points) to 1.7 min (16 atoms, 144 k-points) on 16 vCPUs, summing to 35 min.", "r²SCAN DFPT permittivity and Born charges with their ground state (8 atoms, 128 k-points, 432-point k-mesh for the density and further k-points of its own for the field's response): 58 s on 16 vCPUs (AMD EPYC).", "phonopy, phonon spectrum and thermal properties from given force constants (8 atoms): 2 s on 4 vCPUs (Intel Xeon).", "phonopy, phonon spectrum and thermal properties from given force constants (8 atoms): 10 s on 1 vCPU (Intel Xeon).", "phonopy, phonon density of states from given force constants (8 atoms): 4 s on 1 vCPU (Intel Xeon).", "phonopy, phonon dispersion from given force constants (8 atoms): 1 s on 1 vCPU (Intel Xeon).", "Together these used 9.5 vCPU-hours."]}}